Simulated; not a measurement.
{"material": "amorphous SiO₂/largely crystalline HfO₂ with an oxide layer of 75% Sr and 25% Tc", "family": "dipole layers between amorphous silica and largely crystalline hafnia", "design": {"dopant": "Tc", "codopant": "Sr", "share": 75}, "added_cations_1e14_per_cm2": {"Sr": 5.44, "Tc": 1.81}, "method": "Learned potentials made this structure. NEP89 quenched the two films, and PET-MAD relaxed them, and then, with every mass set to 25 u, melted the middle of the stack at 5000 K, held it at 3200 K for 4.5 ps, cooled it to 1400 K in 9 ps and then to 100 K, and relaxed it. r²SCAN at 500 eV (PAW, Γ point, dipole correction) then relaxed it for up to 12 steps, towards 0.12 eV/Å. Atoms tagged 0 stayed where the potentials put them, and those tagged 2 moved as one body. The undoped stacks' and crystalline oxides' values were calculated beforehand in the DFT code, with the same PAW files. A threshold shift is the vacuum step of a blank, which is the same stack with a layer of HfO₂, less this stack's. In trials with Tc alone, no chain of bonds joined the silica to the hafnia in 8 of 11 cells. The shift of such a cell is that of two separate faces with the oxide between them, and not of a bonded gate stack.", "check_against_measurements": "This method missed its check: for six elements, differences between mean shifts were 0.32 V off, where 0.25 was allowed and predicting no change gives 0.44. That supports a large change's direction, and not its size. The other quantities are unchecked. Measured with Sr alone, in other stacks: the most negative of five caps of unknown dose (Kirsch et al., Applied Physics Letters, 2008), whose shifts were 0.25 to 0.6 V in size (Sivasubramani et al., VLSI Symposium 2007). No measured shift was compared for Tc.", "limits": "There is no silicon channel, gate metal or fixed charge, and the layer was put at the interface by hand. The potentials have no explicit long-range electrostatics. PET-MAD's energies favour large dipoles more than r²SCAN's do, so it probably exaggerates differences between layers. The slab's free faces can set its gap. The melt's height is fixed by an assumed volume for each oxide, which the added thickness mostly repeats.", "note": "This is one small glass. Its step scatters from glass to glass by 0.6 to 1.2 V, depending on the layer, so only the mean of many is a prediction. A state's shares are as the DFT code divides it among the atoms, and another division would give other shares.", "zero_of_the_shifts": "The blank only adds HfO₂ to HfO₂, which should shift nothing, yet its vacuum step lies 0.26 ± 0.05 V from that of the stack with no layer, for an unknown cause. So the zero of these shifts is unsure by about that much, and those from the blank were mostly more negative than the measured ones.", "threshold_shift_of_all_cells_V": {"mean": -0.883, "standard_error": 0.09, "cells": 110, "mean_from_the_stack_with_no_layer": -0.602}, "r2SCAN": {"vacuum_step_hafnia_less_silica_eV": 0.493, "slab_gap_eV": 1.487, "highest_filled_state_shares": {"O": 0.94, "Si": 0.0, "Hf": 0.03, "Sr": 0.03, "Tc": 0.0}, "lowest_empty_state_shares": {"O": 0.49, "Si": 0.0, "Hf": 0.01, "Sr": 0.01, "Tc": 0.49}, "threshold_shift_V": -2.347, "largest_force_left_eV_per_angstrom": 0.101, "dopants": {"Sr": {"effective_coordination_number": 5.3, "oxygen_bond_angstrom": 2.527, "share_of_its_oxygens_on_Si": 0.17, "share_of_its_oxygens_on_Hf": 0.57}, "Tc": {"effective_coordination_number": 3.98, "oxygen_bond_angstrom": 1.721, "share_of_its_oxygens_on_Si": 0.0, "share_of_its_oxygens_on_Hf": 0.12}}, "Si_O_Si_bridges": 47, "oxygens_on_one_Si": 2, "O_O_bonds": 0}, "structure_from_the_learned_potentials": {"cell_angstrom": [10.5, 10.5, 30.0], "elements": "O O O O O O O O O O Si O O Si O Si O Si Si Si O O Si O Si Si O O O O O O O O O Si Si Si Si O O O O Si Si Si Si O O O O O O Si O Si Si Si O Si Si O O O Si O O O O O O O Hf O O Hf O O O Hf Hf O Hf O Hf Hf Hf Hf O Hf O O Hf O O O Hf Hf Hf O O O O O O O O O O O O Hf Hf O Hf Hf O O O Hf O O Hf O O O O O Hf O O O O O O Hf O O Hf O O O O Hf O Sr O O Sr O Sr O O O Sr O Sr O O Tc O Tc O Sr O", "tags": "000000101001100110010111001110000001011111110011010100101011101010111111111211222211112211212122112222211112221211221211111121212122122122112222111111111111111111111", "positions_angstrom": [[5.554, 1.892, 6.274], [6.562, 4.452, 5.766], [10.26, 9.547, 7.712], [0.335, 1.472, 8.83], [4.855, 10.169, 7.639], [3.696, 0.195, 5.298], [9.637, 4.512, 11.908], [0.95, 10.071, 5.385], [1.31, 9.014, 12.727], [6.982, 8.707, 7.74], [5.445, 3.518, 6.568], [5.404, 6.283, 12.597], [4.517, 0.726, 11.596], [2.313, 3.588, 6.202], [0.058, 5.784, 7.977], [3.596, 6.912, 9.524], [2.941, 5.447, 12.172], [0.138, 5.9, 6.363], [1.889, 1.726, 8.434], [3.826, 6.817, 12.39], [4.656, 7.613, 8.544], [2.045, 7.023, 9.043], [1.347, 7.752, 13.758], [8.053, 3.832, 9.722], [2.177, 0.62, 5.758], [10.296, 10.442, 9.04], [7.064, 4.218, 12.122], [1.825, 0.97, 11.991], [8.707, 2.12, 11.535], [8.821, 9.131, 5.681], [3.919, 3.954, 6.11], [5.776, 3.847, 8.158], [0.394, 7.495, 6.013], [2.238, 0.575, 7.366], [6.264, 9.827, 5.498], [5.596, 9.951, 11.604], [7.304, 8.705, 6.126], [3.185, 1.501, 11.182], [0.796, 6.026, 9.384], [8.088, 7.763, 15.825], [8.844, 0.083, 9.788], [6.424, 5.765, 10.15], [3.669, 7.62, 10.99], [2.864, 4.562, 10.828], [7.601, 5.665, 6.208], [6.919, 4.729, 8.962], [8.533, 0.538, 11.319], [2.974, 7.364, 13.679], [7.612, 5.646, 7.831], [3.846, 5.296, 9.745], [9.173, 5.46, 5.762], [9.792, 10.489, 12.263], [2.057, 3.175, 7.75], [10.387, 9.056, 6.169], [0.779, 9.785, 10.187], [5.102, 0.3, 6.154], [6.71, 5.778, 11.755], [5.566, 8.991, 8.504], [1.39, 4.673, 10.127], [0.836, 10.167, 11.756], [8.365, 3.646, 11.312], [7.103, 7.134, 5.671], [5.256, 8.917, 12.742], [1.957, 2.213, 5.336], [9.702, 6.164, 11.93], [1.336, 4.87, 5.852], [5.732, 9.447, 10.042], [8.108, 6.616, 12.102], [3.242, 3.104, 11.413], [10.249, 6.658, 10.473], [2.912, 1.393, 9.61], [7.121, 0.069, 11.886], [2.803, 3.133, 19.959], [10.338, 3.896, 16.029], [8.468, 7.11, 21.048], [1.309, 7.257, 23.17], [10.084, 6.315, 19.078], [3.973, 4.682, 19.778], [8.309, 5.892, 24.645], [10.059, 4.592, 24.274], [4.812, 2.008, 23.173], [4.812, 5.889, 24.642], [10.154, 5.136, 20.618], [8.38, 1.788, 21.041], [0.232, 2.516, 17.459], [9.981, 8.17, 20.046], [6.557, 9.841, 24.272], [6.562, 4.596, 24.272], [4.817, 5.543, 15.533], [6.832, 0.256, 20.551], [6.558, 8.368, 22.88], [8.215, 4.53, 20.958], [1.308, 2.006, 23.174], [1.087, 7.083, 21.065], [1.308, 8.697, 24.695], [8.307, 0.639, 24.649], [4.882, 8.525, 18.891], [10.164, 0.803, 20.462], [10.057, 9.843, 24.273], [3.06, 3.118, 22.888], [10.06, 3.118, 22.886], [8.306, 8.698, 24.692], [4.813, 3.448, 24.699], [6.384, 2.679, 15.314], [2.05, 2.616, 18.221], [4.883, 6.93, 21.021], [3.523, 10.298, 18.656], [4.806, 0.639, 24.644], [10.059, 8.368, 22.882], [3.059, 8.37, 22.882], [6.512, 9.922, 18.826], [8.309, 7.256, 23.167], [2.994, 6.226, 20.485], [7.956, 4.847, 15.136], [4.808, 7.257, 23.168], [3.06, 4.592, 24.275], [1.441, 1.738, 21.008], [1.31, 5.888, 24.643], [10.103, 0.922, 18.53], [6.745, 6.049, 20.408], [6.645, 7.42, 18.954], [4.531, 3.404, 17.298], [7.631, 8.813, 17.442], [0.601, 1.139, 15.974], [8.31, 3.449, 24.699], [1.011, 9.7, 20.228], [10.056, 5.84, 22.687], [6.708, 4.723, 18.951], [8.309, 2.006, 23.174], [4.127, 1.811, 20.785], [1.309, 3.446, 24.702], [3.052, 0.59, 22.688], [8.858, 2.222, 14.373], [3.059, 5.841, 22.688], [10.055, 0.59, 22.689], [3.136, 0.054, 20.602], [4.809, 8.697, 24.696], [6.556, 0.591, 22.688], [7.864, 3.24, 19.424], [8.709, 9.784, 20.529], [1.306, 0.638, 24.647], [6.561, 5.841, 22.685], [6.562, 3.119, 22.885], [3.058, 9.844, 24.273], [7.642, 10.467, 16.399], [9.98, 6.334, 16.587], [3.118, 7.546, 19.007], [8.247, 2.802, 17.256], [5.572, 1.02, 17.275], [3.028, 3.452, 14.942], [9.416, 10.066, 14.973], [6.453, 1.843, 19.423], [0.848, 8.131, 15.218], [1.585, 4.547, 20.707], [5.87, 7.711, 14.835], [9.615, 8.626, 18.096], [1.382, 9.748, 17.552], [4.918, 9.674, 20.806], [0.238, 6.655, 13.095], [3.704, 4.427, 16.209], [9.926, 3.516, 19.252], [7.995, 3.194, 15.537], [5.374, 8.683, 16.956], [0.819, 2.803, 14.138], [2.44, 5.299, 16.944]]}, "structure_after_r2SCAN": {"cell_angstrom": [10.5, 10.5, 30.0], "elements": "O O O O O O O O O O Si O O Si O Si O Si Si Si O O Si O Si Si O O O O O O O O O Si Si Si Si O O O O Si Si Si Si O O O O O O Si O Si Si Si O Si Si O O O Si O O O O O O O Hf O O Hf O O O Hf Hf O Hf O Hf Hf Hf Hf O Hf O O Hf O O O Hf Hf Hf O O O O O O O O O O O O Hf Hf O Hf Hf O O O Hf O O Hf O O O O O Hf O O O O O O Hf O O Hf O O O O Hf O Sr O O Sr O Sr O O O Sr O Sr O O Tc O Tc O Sr O", "tags": "000000101001100110010111001110000001011111110011010100101011101010111111111211222211112211212122112222211112221211221211111121212122122122112222111111111111111111111", "positions_angstrom": [[5.554, 1.892, 6.274], [6.562, 4.452, 5.766], [10.26, 9.547, 7.712], [0.335, 1.472, 8.83], [4.855, 10.169, 7.639], [3.696, 0.195, 5.298], [9.662, 4.523, 11.865], [0.95, 10.071, 5.385], [1.369, 8.967, 12.608], [6.982, 8.707, 7.74], [5.445, 3.518, 6.568], [5.418, 6.278, 12.555], [4.557, 0.75, 11.557], [2.313, 3.588, 6.202], [0.058, 5.784, 7.977], [3.597, 6.908, 9.521], [2.949, 5.44, 12.142], [0.138, 5.9, 6.363], [1.889, 1.726, 8.434], [3.846, 6.8, 12.379], [4.656, 7.613, 8.544], [2.05, 7.023, 9.026], [1.381, 7.77, 13.709], [8.064, 3.831, 9.69], [2.177, 0.62, 5.758], [10.296, 10.442, 9.04], [7.092, 4.206, 12.086], [1.856, 0.95, 11.935], [8.768, 2.122, 11.452], [8.821, 9.131, 5.681], [3.919, 3.954, 6.11], [5.776, 3.847, 8.158], [0.394, 7.495, 6.013], [2.238, 0.575, 7.366], [6.264, 9.827, 5.498], [5.631, 9.976, 11.581], [7.304, 8.705, 6.126], [3.213, 1.498, 11.153], [0.802, 6.034, 9.382], [8.185, 7.948, 15.647], [8.841, 0.062, 9.762], [6.424, 5.76, 10.138], [3.682, 7.609, 10.98], [2.869, 4.559, 10.803], [7.601, 5.665, 6.208], [6.919, 4.729, 8.962], [8.562, 0.543, 11.293], [2.991, 7.354, 13.652], [7.612, 5.646, 7.831], [3.848, 5.29, 9.716], [9.173, 5.46, 5.762], [9.831, 10.48, 12.208], [2.057, 3.175, 7.75], [10.387, 9.056, 6.169], [0.806, 9.772, 10.137], [5.102, 0.3, 6.154], [6.729, 5.768, 11.744], [5.566, 8.991, 8.504], [1.393, 4.671, 10.105], [0.87, 10.152, 11.705], [8.397, 3.647, 11.28], [7.103, 7.134, 5.671], [5.282, 8.931, 12.694], [1.957, 2.213, 5.336], [9.716, 6.173, 11.922], [1.336, 4.87, 5.852], [5.758, 9.469, 10.022], [8.122, 6.616, 12.073], [3.235, 3.1, 11.381], [10.263, 6.674, 10.464], [2.942, 1.396, 9.579], [7.147, 0.103, 11.86], [2.928, 3.301, 19.726], [10.389, 4.025, 15.823], [8.564, 7.292, 20.804], [1.412, 7.446, 22.919], [10.177, 6.467, 18.869], [4.09, 4.855, 19.536], [8.412, 6.081, 24.395], [10.162, 4.782, 24.024], [4.915, 2.197, 22.922], [4.915, 6.078, 24.392], [10.258, 5.288, 20.404], [8.482, 1.965, 20.795], [0.347, 2.658, 17.258], [10.09, 8.338, 19.839], [6.66, 10.03, 24.021], [6.665, 4.785, 24.022], [4.936, 5.603, 15.307], [6.935, 0.443, 20.328], [6.661, 8.558, 22.63], [8.31, 4.703, 20.724], [1.411, 2.196, 22.924], [1.186, 7.256, 20.82], [1.411, 8.886, 24.444], [8.41, 0.828, 24.399], [4.976, 8.66, 18.734], [10.268, 0.99, 20.223], [10.16, 10.032, 24.022], [3.163, 3.307, 22.638], [10.162, 3.308, 22.636], [8.409, 8.887, 24.442], [4.916, 3.638, 24.449], [6.478, 2.842, 15.125], [2.166, 2.785, 17.985], [4.984, 7.129, 20.733], [3.636, 10.464, 18.44], [4.909, 0.828, 24.394], [10.162, 8.557, 22.632], [3.162, 8.559, 22.632], [6.577, 10.071, 18.634], [8.412, 7.446, 22.917], [3.089, 6.384, 20.241], [8.054, 5.011, 14.935], [4.911, 7.446, 22.918], [3.163, 4.782, 24.024], [1.551, 1.922, 20.756], [1.413, 6.077, 24.393], [10.216, 1.056, 18.281], [6.857, 6.211, 20.17], [6.773, 7.584, 18.725], [4.62, 3.511, 17.101], [7.724, 8.977, 17.29], [0.74, 1.292, 15.752], [8.413, 3.639, 24.449], [1.114, 9.88, 20.008], [10.16, 6.029, 22.437], [6.85, 4.915, 18.681], [8.412, 2.195, 22.924], [4.246, 1.991, 20.552], [1.412, 3.635, 24.452], [3.155, 0.78, 22.438], [8.942, 2.36, 14.182], [3.162, 6.031, 22.438], [10.158, 0.779, 22.439], [3.232, 0.23, 20.384], [4.912, 8.886, 24.445], [6.659, 0.78, 22.438], [7.96, 3.413, 19.19], [8.814, 9.967, 20.28], [1.409, 0.827, 24.396], [6.664, 6.03, 22.434], [6.665, 3.308, 22.635], [3.161, 10.033, 24.022], [7.711, 10.636, 16.238], [9.994, 6.449, 16.441], [3.18, 7.72, 18.773], [8.348, 2.947, 17.04], [5.62, 1.125, 17.066], [3.123, 3.549, 14.728], [9.507, 10.207, 14.902], [6.566, 2.006, 19.168], [0.895, 8.232, 15.138], [1.7, 4.718, 20.456], [5.979, 7.775, 14.761], [9.717, 8.786, 17.882], [1.526, 9.859, 17.363], [5.002, 9.847, 20.607], [0.257, 6.66, 13.08], [3.802, 4.518, 15.997], [10.037, 3.642, 19.04], [8.087, 3.354, 15.335], [5.455, 8.824, 16.777], [0.89, 2.938, 13.974], [2.558, 5.426, 16.72]]}, "run_times": ["melt and quench of 2 cells with the learned potential PET-MAD, 64 runs (165 atoms): 2,570 to 5,866 s each on 4 vCPUs (AMD EPYC, Intel Xeon).", "r²SCAN relaxation, 127 runs (165 atoms): 171 to 1,228 s each on 16 vCPUs (AMD EPYC, Intel Xeon).", "HSE06 single point, 4 runs (165 atoms): 699 to 2,235 s each on 16 vCPUs (AMD EPYC, Intel Xeon)."]}